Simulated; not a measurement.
{"formula": "CsTl2PaI8", "space_group": "P2/m", "property": "Bader charges", "method": {"name": "r²SCAN+rVV10, with Bader's analysis of the density", "program": "our DFT code", "known_error": "In our tests on over 100 crystals, our DFT code's and VASP's mean charges of an element differed by 0.01 e in the median, and by about 0.3 e at most, in perchlorates, where our DFT code's match a calculation with all the electrons."}, "notes": ["Sites are numbered by element in the order of the structure's list, and are given only where an element's atoms differ by 0.05 e or more.", "A Bader charge is not an oxidation state: in a salt it's usually smaller, and in an alloy it also counts how the atoms share the space.", "Our own script averages the atoms' charges, and gives any maximum of the density on a bond between two like atoms of a non-metal or metalloid to those atoms.", "The values leave out spin–orbit coupling.", "The remaining notes are on the crystal's structure and ground state.", "Few compounds of Pa have been made, so a missing competing phase is likelier than usual.", "Where empty 5f levels set the gap, that in r²SCAN+rVV10 can be far narrower than a hybrid functional's, and we haven't tested it against measurement.", "With spin–orbit coupling a gap in r²SCAN+rVV10 is usually too narrow, so it needn't be nearer the real one than the gap without."], "caution": "The crystal's structure or ground state is in some doubt; see the notes after the results.", "values": {"mean_charges_e": {"Cs": 0.84, "Tl": 0.58, "Pa": 2.13, "I": -0.52}, "charges_of_unlike_sites_e": {"I1": -0.63, "I2": -0.46, "I3": -0.49}, "mean_basin_volumes_Å3": {"Cs": 42.3, "Tl": 34.6, "Pa": 20.9, "I": 51.6}}, "structure": {"cell": {"a": 6.967, "b": 10.791, "c": 8.29, "beta": 117.03}, "sites": [["Cs", "1a", 0, 0, 0], ["Tl", "2l", 0.5, 0.2201, 0.5], ["Pa", "1b", 0, 0.5, 0], ["I", "2m", 0.6222, 0, 0.2936], ["I", "2n", 0.4634, 0.5, 0.2362], ["I", "4o", 0.0466, 0.305, 0.7691]], "relaxed_in": "r²SCAN+rVV10", "starting_structure": "a calculated one from the Alexandria database"}, "ground_state": {"method": "r²SCAN+rVV10", "program": "our DFT code", "energy_above_hull_meV_per_atom": 53, "magnetic_order": "none"}, "notes_on_the_results": {"notes": ["The remaining notes are on the crystal's structure and ground state.", "The crystal's relaxation moved far from the starting structure.", "The crystal's strongest bonds, judged by their lengths, formed layers before its relaxation, and now form a three-dimensional network."]}, "run_times": {"this_property": ["Our DFT code, r²SCAN+rVV10 single point with Bader charges (12 atoms, 72 k-points): 56 s on 16 vCPUs (Intel Xeon)."]}}